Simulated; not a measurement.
{"conductor": "TiSi2 (C54)", "space_group": "Fddd (70)", "shape": "a free-standing (010) film with both faces ending in Si that, as cut, lies 0.72 Å above the next layer, of Ti", "atoms_in_the_bare_cut's_repeat": "Ti6Si12", "nominal_thickness_nm_at_r²SCAN's_lattice": 1.24, "series": ["The (010) films of TiSi2 (C54) with both faces ending in Si that, as cut, lies 0.72 Å above the next layer, of Ti", "Conductors' bare films of about 1.15 nm in thickness"], "about": "The ballistic conductance counts the channels that are open along the current, with the atoms at rest. It's the most that this perfect periodic structure could pass, with ideal contacts, and isn't a resistivity: a real line conducts far less once it's longer than a mean free path, and roughness can scatter its surface's states most.", "method": "Plane-wave PAW DFT in VASP, in r²SCAN, PBEsol and RPBE, at 450 eV, with the datasets Si and Ti_pv, about 15 Å of vacuum and no dipole correction. The structure is r²SCAN's, and in PBEsol and RPBE it's scaled evenly to that method's own bulk volume, without being relaxed again. The self-consistent run, which gives the work function, has a Gaussian smearing of 0.06 eV, and k-points that span 60 Å or more. In its fixed potential we took the bands and their slopes at 240 k-points in r²SCAN. Our own script then continued each level linearly across its cell of that mesh, found the chemical potential at 300 K, and averaged the number of open channels over the electrons' energies. The bulk's values are calculated likewise, along the same direction. The nominal thickness is that of a layer that holds the conductor's atoms at the bulk's mean volume for an atom. The excess energy is at 0 K, over as much of the bulk crystal as its atoms make. 1 fΩ m² is 10⁻¹⁵ Ω m², and one quantum is 77.5 µS.", "structure_found_by": "It's a flat cut through the crystal. It keeps r²SCAN's bulk lattice along its plane, in the shortest repeat. PBEsol relaxed all its atoms, both as cut and from a shaken start with no symmetry. The shaken one ended 0.040 eV lower, and r²SCAN then relaxed that. Longer repeats and other packings weren't searched, so it needn't be the lowest form, and a real film might reconstruct or break up. r²SCAN's relaxation has 0.1 eV of smearing, and k-points that span 40 Å or more. With those it also tried a start with parallel moments and one with mixed signs. No moment of 0.1 μB stayed that lowers the cell by 3 meV, so the final runs start with no spin.", "tests": "Our sums gave free electrons' exact conductance within 1% in one, two and three dimensions, but they can miscount at a node or a small gap, usually upwards, unless the mesh there is very fine. Several metals' bulk conductances are within about 1% of those that a second code, our DFT code, gave by another method, and CoSi's and CuAl2's within 3%. A finer mesh moved most tested bulks' by at most about 1%. In seven films, of Cu, Ru, Mo, NiAl, MoP, CoSi and NbAs, a cutoff of 600 eV, 5 Å more vacuum, denser k-points or a finer mesh for the bands moved r²SCAN's conductance by at most 1.1%, its excess energy by 0.4% and its work function by 0.03 eV (0.7%). ", "lab_check": "The conductance hasn't been checked against measurements. The work functions missed our check, on 24 clean faces of ten elements, in films of 1.5 nm or more, against Derry, Kern and Worth's recommended values (as arXiv:1902.07811 quotes them). On average r²SCAN's were 0.28 eV (5.9%) off, PBEsol's 0.20 eV (4.2%) and RPBE's 0.41 eV (8.7%), mostly too low, where our mark was 5%. Their changes between faces were 38 to 43% off, against a mark of 35%, though about 89% had the right sign.", "results": {"r²SCAN": {"ballistic_conductance_along": {"[100]": {"in_quanta_of_2e2_over_h_per_nm_of_width": 9.23, "per_area_of_the_cross_section_per_fOhm_m2": 0.579, "the_bulk's_per_fOhm_m2": 0.669, "over_the_bulk's": 0.865, "quanta_with_the_chemical_potential_shifted_by_eV": {"-0.2": 10.1, "-0.1": 9.54, "+0.1": 8.56, "+0.2": 7.17}, "conductivity_over_the_bulk's_if_all_states_had_one_lifetime": 0.621}, "[10-1]": {"in_quanta_of_2e2_over_h_per_nm_of_width": 7.36, "per_area_of_the_cross_section_per_fOhm_m2": 0.461, "the_bulk's_per_fOhm_m2": 0.583, "over_the_bulk's": 0.792, "quanta_with_the_chemical_potential_shifted_by_eV": {"-0.2": 8.3, "-0.1": 7.66, "+0.1": 7.15, "+0.2": 6.48}, "conductivity_over_the_bulk's_if_all_states_had_one_lifetime": 0.576}}, "density_of_states_at_the_chemical_potential_per_eV_and_atom_of_the_conductor": 0.427, "the_bulk's_density_of_states": 0.356, "work_function_eV": 4.52, "excess_energy_eV_per_atom": 0.269, "excess_energy_per_nominal_surface_J_m2": 1.9}, "PBEsol": {"lengths_scaled_by": 0.9958, "ballistic_conductance_along": {"[100]": {"in_quanta_of_2e2_over_h_per_nm_of_width": 9.37, "per_area_of_the_cross_section_per_fOhm_m2": 0.59, "the_bulk's_per_fOhm_m2": 0.672, "over_the_bulk's": 0.878, "quanta_with_the_chemical_potential_shifted_by_eV": {"-0.2": 10.0, "-0.1": 9.74, "+0.1": 8.41, "+0.2": 6.66}, "conductivity_over_the_bulk's_if_all_states_had_one_lifetime": 0.608}, "[10-1]": {"in_quanta_of_2e2_over_h_per_nm_of_width": 7.32, "per_area_of_the_cross_section_per_fOhm_m2": 0.461, "the_bulk's_per_fOhm_m2": 0.586, "over_the_bulk's": 0.787, "quanta_with_the_chemical_potential_shifted_by_eV": {"-0.2": 8.32, "-0.1": 7.77, "+0.1": 6.94, "+0.2": 6.21}, "conductivity_over_the_bulk's_if_all_states_had_one_lifetime": 0.549}}, "density_of_states_at_the_chemical_potential_per_eV_and_atom_of_the_conductor": 0.482, "the_bulk's_density_of_states": 0.38, "work_function_eV": 4.52, "excess_energy_eV_per_atom": 0.304, "excess_energy_per_nominal_surface_J_m2": 2.17}, "RPBE": {"lengths_scaled_by": 1.0101, "ballistic_conductance_along": {"[100]": {"in_quanta_of_2e2_over_h_per_nm_of_width": 9.23, "per_area_of_the_cross_section_per_fOhm_m2": 0.573, "the_bulk's_per_fOhm_m2": 0.661, "over_the_bulk's": 0.866, "quanta_with_the_chemical_potential_shifted_by_eV": {"-0.2": 10.2, "-0.1": 9.6, "+0.1": 8.35, "+0.2": 6.66}, "conductivity_over_the_bulk's_if_all_states_had_one_lifetime": 0.613}, "[10-1]": {"in_quanta_of_2e2_over_h_per_nm_of_width": 7.35, "per_area_of_the_cross_section_per_fOhm_m2": 0.456, "the_bulk's_per_fOhm_m2": 0.576, "over_the_bulk's": 0.793, "quanta_with_the_chemical_potential_shifted_by_eV": {"-0.2": 8.38, "-0.1": 7.71, "+0.1": 7.02, "+0.2": 6.16}, "conductivity_over_the_bulk's_if_all_states_had_one_lifetime": 0.57}}, "density_of_states_at_the_chemical_potential_per_eV_and_atom_of_the_conductor": 0.484, "the_bulk's_density_of_states": 0.397, "work_function_eV": 4.34, "excess_energy_eV_per_atom": 0.243, "excess_energy_per_nominal_surface_J_m2": 1.68}}, "agreement_on_the_conductance_per_area": {"[100]": {"range_across_methods_as_percent_of_their_mean": 3, "it_is": "below the bulk's in every method"}, "[10-1]": {"range_across_methods_as_percent_of_their_mean": 1, "it_is": "below the bulk's in every method"}}, "inside_the_film": {"about": "In r²SCAN. The shares of the conductance along [100] weigh each state by its projections on the atoms' spheres, which favour d orbitals.", "layers": 18, "spacings_of_the_top_layers_in_the_bulk_and_here_A": [[0.72, 0.596], [0.72, 0.665], [0.617, 0.479]], "percent_of_the_conductance_by_layer_from_the_top": [["Si", 2.3], ["Ti", 16.1], ["Si", 1.6], ["Si", 1.3], ["Ti", 12.0], ["Si", 1.2], ["Si", 1.4], ["Ti", 12.4], ["Si", 1.4], ["Si", 1.4], ["Ti", 12.4], ["Si", 1.4], ["Si", 1.2], ["Ti", 12.0], ["Si", 1.3], ["Si", 1.7], ["Ti", 16.3], ["Si", 2.4]]}, "structure_in_r²SCAN": {"repeat_A": [[4.7813, 0.0, 0.0], [2.3906, 4.2622, 0.0]], "currents'_directions": {"[100]": [1.0, 0.0, 0.0], "[10-1]": [0.489, 0.872, 0.0]}, "atoms_A": [["Si", 0.31, 3.962, 7.659], ["Ti", -1.272, 2.087, 8.256], ["Si", 2.427, 4.295, 8.925], ["Si", 1.114, 2.191, 9.403], ["Ti", -0.057, 4.324, 10.285], ["Si", -1.226, 2.173, 10.996], ["Si", 2.349, 4.308, 11.573], ["Ti", 1.152, 2.183, 12.267], ["Si", -0.045, 4.311, 13.03], ["Si", -1.242, 2.182, 13.656], ["Ti", 2.348, 4.316, 14.421], ["Si", 1.151, 2.182, 15.115], ["Si", -0.032, 4.31, 15.692], ["Ti", -1.255, 2.2, 16.399], ["Si", 2.307, 4.331, 17.286], ["Si", 1.228, 2.173, 17.765], ["Ti", -0.079, 4.228, 18.43], ["Si", -0.898, 1.848, 19.027]]}, "run_times": ["r²SCAN relaxation of a bulk crystal, in VASP, 2 runs (6 atoms): 101 to 345 s each on 16 vCPUs (AMD EPYC).", "r²SCAN bands of a bulk crystal, in VASP (6 atoms): 865 s on 32 vCPUs (AMD EPYC).", "PBEsol relaxation of a bulk crystal, in VASP, 2 runs (6 atoms): 52 to 232 s each on 16 vCPUs (AMD EPYC).", "PBEsol bands of a bulk crystal, in VASP (6 atoms): 338 s on 32 vCPUs (Intel Xeon).", "RPBE relaxation of a bulk crystal, in VASP, 2 runs (6 atoms): 48 to 154 s each on 16 vCPUs (AMD EPYC).", "RPBE bands of a bulk crystal, in VASP (6 atoms): 447 s on 32 vCPUs (AMD EPYC).", "PBEsol relaxation of a film, in VASP, 2 runs (18 atoms): 928 to 2,154 s each on 16 vCPUs (AMD EPYC).", "r²SCAN relaxation of a film, in VASP (18 atoms): 3,838 s on 16 vCPUs (AMD EPYC).", "r²SCAN single point of a film, in VASP, 2 runs (18 atoms): 2,542 to 2,979 s each on 16 vCPUs (AMD EPYC).", "r²SCAN bands of a film, in VASP (18 atoms): 5,112 s on 16 vCPUs (AMD EPYC).", "r²SCAN single point of a bulk crystal, in VASP (6 atoms): 340 s on 16 vCPUs (Intel Xeon).", "PBEsol bands of a film, in VASP (18 atoms): 1,753 s on 16 vCPUs (Intel Xeon).", "PBEsol single point of a bulk crystal, in VASP (6 atoms): 124 s on 16 vCPUs (AMD EPYC).", "RPBE bands of a film, in VASP (18 atoms): 2,671 s on 16 vCPUs (Intel Xeon).", "RPBE single point of a bulk crystal, in VASP (6 atoms): 113 s on 16 vCPUs (AMD EPYC)."]}